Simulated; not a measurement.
{"material": "amorphous Si₆₁K₃₀Na₉ oxide", "nominal_atomic_percent": {"K": 12.42, "Na": 3.73, "O": 58.59, "Si": 25.26}, "how_its_cells_were_made": "The learned potential PET-MAD-S 1.6 cooled 6 melts of about 99 atoms (starting temperature 3700 to 4200 K) at 80 to 93 K/ps, with its pressure corrected to DFT's, to 45% of their starting temperature, and then to 300 K in a few ps. VASP, in r²SCAN+rVV10 without spin, then relaxed each glass's atoms and volume at 0 K. Springs kept the hot anions from pairing. So fast a quench leaves more disorder than a real glass has, and the composition may really crystallise or unmix.", "cells": 6, "density": {"method": "The volume that VASP's r²SCAN+rVV10 gave after the learned potential's quench.", "known_error": "It was 4% from the measured density (root mean square) in 45 oxide glasses and dense films.", "g_per_cm3": 2.28}, "thermal_conductivity": {"method": "Calculated by the harmonic theory of Allen and Feldman, in r²SCAN+rVV10 without spin, by our plane-wave PAW DFT code. That relaxed each cell's atoms again at its volume, to 0.003 eV/Å, and found its force constants by perturbation theory, at 500 eV and Γ. They were interpolated to 4×4×4 wavevectors, with the long-ranged forces of the Born charges. A mode's diffusivity sums its couplings to the others by the heat flux, and we gave that sum's delta function a Gaussian's standard deviation of 1.2 to 1.3 meV, which is four spacings of the lower half of the modes. The modes have Bose–Einstein statistics, and the structure is frozen at every temperature. Anharmonicity, the long free paths of sound waves, any electrons' heat and a film's interfaces are left out.", "known_error": "It usually reads low, and it failed its check on films. For about 55 bulk oxide glasses at room temperature, it gave a median 0.8 of the measured value, and 0.65 to 1.1 for eight in ten. About a quarter of those were measured as diffusivities, which we multiplied by our own heat capacities. For 19 oxide and nitride films the median was 0.8 too, but that range was 0.5 to 1.6, and it predicted the changes between one laboratory's films no better than assuming none. In–Zn and In–Ga–Zn oxides read 0.45 to 0.75, and no oxide of Hf or Zr could be checked. Other temperatures are nearly unchecked, and the cold values can be much lower still, as Si₃N₄'s was at 100 K.", "numerical_tests": "In tests on three to fourteen oxide cells each, other k-points, a higher cutoff or HSE06 moved the value at 300 K by under 2%. Twice the atoms moved Al₂O₃'s by 2%, and SiO₂'s by −1 ± 8%. VASP's force constants, with our own sum, agreed within 3% in two cells.", "at_300_k_w_per_m_k": 0.588, "its_standard_error_over_the_cells": 0.01, "by_cell_at_300_k_w_per_m_k": {"1": 0.617, "2": 0.537, "3": 0.603, "4": 0.566, "5": 0.613, "6": 0.594}, "thermal_diffusivity_at_300_k_mm2_per_s": 0.344, "by_temperature_w_per_m_k": {"100 K": 0.345, "150 K": 0.441, "200 K": 0.506, "250 K": 0.553, "300 K": 0.588, "400 K": 0.638, "500 K": 0.67, "600 K": 0.691}}, "minimum_thermal_conductivity": {"method": "Cahill and Pohl's formula, for comparison, with the speeds of sound from Voigt's averages of VASP's r²SCAN+rVV10 elastic constants. For those a learned potential proposed how the ions follow a strain.", "known_error": "For about 75 oxides and nitrides, the value at 300 K was a median 1.0 times the measured one, and 0.7 to 1.6 for eight in ten. Such cells' Young's moduli average about a fifth under the measured ones, so the speeds are probably a tenth low.", "longitudinal_and_transverse_speeds_km_per_s": [4.46, 2.62], "at_300_k_w_per_m_k": 0.78, "at_high_temperature_w_per_m_k": 0.85}, "thermodynamics": {"method": "Our harmonic sums over the same r²SCAN+rVV10 modes of our DFT code, at constant volume.", "known_error": "They weren't checked against measurements. They leave out anharmonicity, expansion, the glass transition and the configurational entropy.", "heat_capacity_j_per_g_k": {"100 K": 0.344, "150 K": 0.482, "200 K": 0.59, "250 K": 0.677, "300 K": 0.749, "400 K": 0.856, "500 K": 0.927, "600 K": 0.976}, "vibrational_entropy_at_300_k_j_per_k_and_mole_of_atoms": 19.1, "zero_point_energy_mev_per_atom": 87.6}, "vibrations": {"method": "Our sums over the same harmonic r²SCAN+rVV10 modes and Allen–Feldman diffusivities of our DFT code, with the cells pooled. A participation ratio is 1 where all atoms share a mode's energy equally.", "known_error": "They weren't checked against measurements. In four cells of various glasses, VASP's wavenumbers agreed within about 5 cm⁻¹ (root mean square). So small a cell describes the lowest band poorly, and overstates a localised mode's participation ratio.", "columns": ["per cent of the modes", "their mean diffusivity in mm²/s", "per cent of the conductivity at 300 K", "their mean participation ratio at Γ", "per cent of the infrared intensity at Γ, by the Born charges of every cell"], "by_wavenumber_per_cm": {"0 to 100": [12.0, 0.549, 28.6, 0.24, 1.0], "100 to 200": [17.2, 0.42, 30.2, 0.3, 2.8], "200 to 300": [12.1, 0.313, 14.8, 0.38, 2.0], "300 to 400": [11.4, 0.266, 10.5, 0.41, 4.1], "400 to 500": [10.5, 0.253, 8.0, 0.41, 9.7], "500 to 600": [4.5, 0.158, 1.8, 0.33, 2.4], "600 to 700": [4.6, 0.195, 1.8, 0.27, 3.0], "700 to 800": [6.1, 0.175, 1.8, 0.23, 7.6], "800 to 900": [3.1, 0.063, 0.3, 0.12, 5.2], "900 to 1000": [4.9, 0.102, 0.5, 0.11, 23.0], "1000 to 1100": [7.9, 0.183, 1.0, 0.2, 24.8], "1100 to 1200": [5.3, 0.234, 0.7, 0.16, 13.8], "1200 to 1300": [0.3, 0.119, 0.0, 0.03, 0.7]}}, "dielectric_response": {"method": "Perturbation theory in r²SCAN+rVV10 by our DFT code, on a shifted 2×2×2 mesh, with the ions' part from the harmonic modes at Γ. One soft mode can dominate that part in a cell, so these are medians over every cell.", "known_error": "These weren't themselves checked against measurements. In 356 oxide cells both constants were a median 2% above those of a method in VASP, whose static constant erred by about 25% against measured oxides. That one was 1.6 to 1.8 times too high for five of nine films with much La or Zr, and only 0.4 to 0.6 of the four highest measured constants, those of Nb₂O₅, SrTa₂O₆, LaLuO₃ and a bismuth borate.", "electronic_dielectric_constant": 2.18, "static_dielectric_constant": 5.85, "mean_born_charges_e": {"K": 1.16, "Na": 1.04, "O": -1.59, "Si": 2.96}}, "run_times": ["r²SCAN+rVV10 relaxation, perturbation theory with a field and Allen–Feldman sums in our DFT code, 6 runs (99 atoms): 366 to 524 s each on 16 vCPUs (AMD EPYC)."]}